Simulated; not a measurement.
{"formula": "GdScGe2O7", "space_group": "C2", "property": "refractive index and optical absorption", "method": {"name": "r²SCAN by independent particles, moved to HSE06's gap, without excitons, local fields, phonons or spin–orbit coupling", "program": "dft", "known_error": "We have no test on magnets, and in our tests on 54 other crystals with direct gaps over 1.2 eV, it missed the refractive index measured below the gap by 3% on average."}, "notes": ["In a magnet one shift for all transitions is crude, and those within an ion's own shell, which colour many such crystals, are missing. r²SCAN misplaces the f levels of Gd, so the transitions from or to them are unreliable.", "The remaining notes are on the crystal's structure and ground state.", "The gap in r²SCAN is typically 20 to 30% too narrow, by our tests.", "r²SCAN can choose the wrong magnetic order, or give one to a crystal that really has none."], "caution": "The crystal's structure or ground state is in some doubt; see the notes after the results.", "values": {"refractive_index_at_long_wavelengths": 1.82, "electronic_permittivity": 3.33, "refractive_index_at_589_nm": 1.85, "refractive_index_at_589_nm_by_polarisation": {"at 9° from c": 1.82, "along b": 1.85, "nearly perpendicular to the bc plane": 1.87}, "birefringence_at_long_wavelengths": 0.047, "birefringence_at_589_nm": 0.049, "abbe_number": 48, "onset_of_direct_absorption_at_1_per_μm_eV": 5.93, "onset_above_band_gap_eV": 0.15, "onset_of_direct_absorption_at_10_per_μm_eV": 6.59, "direct_absorption_at_589_nm_per_μm": 0, "efficiency_of_an_ideal_solar_cell_0.5_μm_thick_by_direct_absorption_percent": 0.0}, "structure": {"cell": {"a": 6.894, "b": 8.835, "c": 4.876, "beta": 101.05}, "sites": [["Gd", "2a", 0, 0, 0], ["Sc", "2a", 0, 0.6048, 0], ["Ge", "4c", 0.2267, 0.2877, 0.4167], ["O", "2b", 0, 0.2246, 0.5], ["O", "4c", 0.1056, 0.7955, 0.2681], ["O", "4c", 0.2095, 0.454, 0.2203], ["O", "4c", 0.2336, 0.6333, 0.7908]], "relaxed_in": "r²SCAN", "starting_structure": "a calculated one from the Alexandria database"}, "ground_state": {"method": "r²SCAN", "program": "dft", "energy_above_hull_meV_per_atom": 3, "magnetic_order": "ferromagnetic", "kind_of_order_is_decided_in_this_method": false}, "notes_on_the_results": {"notes": ["Every transition is moved up by 1.16 eV, which makes the least direct gap 5.78 eV, as in HSE06. That is also its band gap.", "The transition across r²SCAN's least direct gap, at Γ, is allowed: its Kane energy 2|p|²/m is 1.64 eV, as a mean over polarisations. Another strong transition lies only 0.13 eV higher, and isn't counted.", "Some polarisation reaches 1 per μm at 5.82 eV, and at 6.35 eV all of them do, a spread of 0.53 eV. The first polarisation lies at 37° from c and the last along b, 90° apart.", "Up to 13 eV, the mean ε₂, smoothed by 0.1 eV, has peaks of 3.6 at 7.7 eV, 4.1 at 9.0 eV and 4.0 at 10.7 eV.", "The onsets share the error of HSE06's gap. In our tests on crystals other than halides to which it gave 4 to 6 eV, HSE06 missed 14 measured band gaps by 0.4 eV on average, nearly always too narrow, and 28 edges of absorption by as much, either way.", "The remaining notes are on the crystal's structure and ground state.", "The magnetic order is undecided, since the lowest states are too close to rank with confidence.", "The gap depends on the order: in r²SCAN and on the same k-points, another state, with opposed spins and no net moment, has a gap that is 0.06 eV wider."]}, "run_times": {"this_property": ["HSE06 single point with band energies (11 atoms, 36 k-points, bands at 6 k-points, spin-polarised): 22 s on 16 vCPUs (AMD EPYC).", "r²SCAN single point with independent-particle optics (11 atoms, 288 k-points, 103 bands, k·p interpolation between the k-points, spin-polarised): 63 s on 16 vCPUs (Intel Xeon).", "r²SCAN single point with independent-particle optics (11 atoms, 288 k-points, 1 k-point for the optics, 38 empty bands, spin-polarised): 76 s on 16 vCPUs (Intel Xeon).", "Together these used 43 vCPU-minutes."]}}